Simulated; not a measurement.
{"formula": "Ba2Bi2O5", "space_group": "P2_1/c", "property": "point defect", "of": {"defect": "O vacancy", "site": ["O", "4e", 0.3089, 0.7313, 0.961]}, "method": {"name": "DD-RSH-CAM supercell at one k-point, with the atoms relaxed from where r²SCAN left them after a search in PBEsol, and corrected for its size, with r²SCAN's changes of energy in a larger supercell of 108 atoms", "program": "VASP 6.6.1, with our DFT code for the band gap and the permittivities, and pydefect 0.10.1 for the correction", "known_error": "Seven anion vacancies' levels were 0.2 eV from measured ones on average; those tests had no larger supercell and no relaxation in the hybrid."}, "notes": ["In our tests on nine oxides of Zn, Cd or main-group metals, DD-RSH-CAM's gap was always wider than the measured one, by 0.7 eV on average. So this gap may be too wide, and levels may lie nearer one edge or both than is given.", "The remaining notes are on the crystal's structure and ground state.", "With spin–orbit coupling a gap in r²SCAN is usually too narrow, so it needn't be nearer the real one than the gap without."], "caution": "Some of these results are doubtful; see the notes after them.", "structure": {"cell": {"a": 7.415, "b": 7.543, "c": 6.167, "beta": 100.4}, "sites": [["Ba", "4e", 0.3664, 0.0759, 0.2243], ["Bi", "4e", 0.1293, 0.6199, 0.2298], ["O", "2a", 0, 0, 0], ["O", "4e", 0.3089, 0.7313, 0.961], ["O", "4e", 0.3138, 0.0874, 0.7567]], "relaxed_in": "r²SCAN", "starting_structure": "a calculated one from the Materials Project"}, "values": {"host_band_gap_eV": 3.83, "stable_charges": [2, 0], "further_charges_may_be_stable": true, "transition_levels": [{"charges": "+2/0", "above_valence_band_eV": 2.52, "below_conduction_band_eV": 1.31}]}, "ground_state": {"method": "r²SCAN", "program": "our DFT code", "energy_above_hull_meV_per_atom": 0, "magnetic_order": "none"}, "notes_on_the_results": {"notes": ["Charges from +2 to 0 were calculated, in a supercell of 54 atoms whose images lie 9.7 Å apart. There, at one mean-value k-point, away from Γ, VASP relaxed 20 defect structures with PBEsol, and then, with r²SCAN, the best at each charge that the defect held. A relaxation stops, often at its first step in the second functional, once it is predicted to gain under 4 meV more in the first or 8 meV in the second, and that gain is counted. One that runs out of steps may have up to 50 meV left. The size correction (after Kumagai and Oba) uses a static permittivity of 16 to 69 by axis. Each of three sites of O had its own search through the charges. The numbers here are for the site O2, on which the defect costs least in r²SCAN, to within 0.1 eV, in mid-gap.", "VASP then relaxed the perfect cell and four of the defect's structures in DD-RSH-CAM, on the same lattice. The perfect cell's atoms moved by up to 0.13 Å, which gained 0.39 eV, and the defect's structures were given the same moves beforehand. The valence-band top is the perfect cell's highest level, moved by r²SCAN's step from its k-point to the true top. The gap of 3.83 eV is DD-RSH-CAM's by our DFT code on r²SCAN's structure, plus the 0.14 eV by which relaxing widened it at the cell's k-point. These values leave out spin–orbit coupling, which narrows the ground state's gap by 0.12 eV. DD-RSH-CAM's share of exact exchange falls from 100% at short range to 21% at long range, which is the inverse of the crystal's electronic permittivity, and is half way between at 0.4 Å.", "With r²SCAN, VASP also relaxed the states that are stable or nearly so in a larger supercell, of 108 atoms whose images lie 12.9 Å apart, and corrected them likewise. That changed their energies by +0.05 eV at +2, +0.02 eV at +1 and 0.00 eV at 0. DD-RSH-CAM wasn't run in that cell, and its energies at those charges are given the same changes.", "As the Fermi level rises through the gap, the defect's charge goes from +2 to 0. (+2/0) lies 2.52 eV above the valence-band top and 1.31 eV below the conduction-band bottom. It takes more than one electron at once (negative U), and there the charge +1 lies 0.38 eV higher. No negative state was found to be stable in the gap.", "Counting from the valence-band top, the study from r²SCAN's energies, in HSE06's gap of 2.9 eV, has (+2/0) at 2.04 eV. That puts (+2/0) 0.90 eV below HSE06's conduction-band bottom.", "At a charge of +2, one O atom nearby moves 3.2 Å, into the empty site (so that the vacancy is then on that atom's site), and then has 2 Bi at 2.05 to 2.50 Å and 2 Ba at 2.75 to 2.95 Å. At a charge of 0, its 2 nearest Bi (at first 2.06 to 2.45 Å away) move by under 0.05 Å on average.", "The defect's own relaxation in DD-RSH-CAM gained 0.09 eV at +2, 0.07 eV at +1 and 0.04 eV at 0.", "The following capture's numbers are only for information, and aren't settled, since one of its two states isn't counted as stable. At a charge of 0 the defect can capture a hole from the valence-band top, which frees 2.14 eV. The atoms then rearrange, by 14.2 amu^½ Å in mass-weighted distance, and give 0.73 eV to phonons, so the emission peaks at 1.41 eV. Of that relaxation, 0.36 eV is the correction for the cell's size, mostly for the ions' polarisation beyond it. The motion and its forces are only those within the cell. An atom moves by 1.5 Å or more, so that distance is too long if a like site lies nearer. By the forces that set off that motion, the phonons' mean energy is 49 meV, and so the Huang–Rhys factor is 15. That makes the band 0.44 eV wide at half its height in the cold, and 0.52 eV at 300 K. The two states' parabolas cross 0.68 eV up, which is the classical barrier to capture without light. Any error in DD-RSH-CAM's gap passes into these energies. This capture is at the level (+1/0), 2.14 eV above the valence-band top and 1.68 eV below the conduction-band bottom. That isn't among the levels above, since the state at a charge of +1 misses being stable by 0.38 eV where it comes nearest. In that state, with one unpaired electron and 61% of the atoms' spin on one Bi and one O, one O atom nearby moves 3.2 Å, into the empty site (so that the vacancy is then on that atom's site), and then has 2 Bi at 2.09 to 2.46 Å and 2 Ba at 2.75 to 2.98 Å.", "No run was made at a negative charge, since the search stops where PBEsol shows no level of the defect's own for more electrons, so such a state isn't ruled out.", "The levels on the other sites are only for information, and are from r²SCAN's energies in the first supercell, counted from HSE06's valence-band top. On O1 it costs 0.04 eV more in mid-gap, and has (+2/+1) at 2.23 eV; (+1/0) unsettled at 2.54 eV. On O3 it costs 0.83 eV more in mid-gap, and has (+2/0) at 1.81 eV. Another site is within 0.1 eV of the cheapest somewhere in the gap, and its donor level may differ from the reported site's by over 0.25 eV, so the real crystal may have both sites' levels.", "At a charge of +2 the vacancy has moved from the site that is named to a neighbouring one, which may be of another kind. Only the nearest neighbours are listed, so longer bonds may be left out. An element's sites are numbered in the order in which the structure lists them.", "The remaining notes are on the crystal's structure and ground state.", "Learned potentials relaxed some other structures of this formula and put them higher, and DFT didn't calculate them, so one may still be lower.", "Without spin–orbit coupling, a wide gap in r²SCAN of an oxide of Bi is typically within about 10% of the measured edge of absorption."]}, "run_times": {"this_property": ["Our DFT code, r²SCAN DFPT permittivity and Born charges with their ground state (18 atoms, 48 k-points, further k-points of its own for the field's response): 27 s on 16 vCPUs (AMD EPYC).", "Our DFT code, RPA@r²SCAN dielectric matrix at one q-point with its ground state (18 atoms, 2 k-points, 1,415 empty bands, 150 eV screening cutoff): 36 s on 16 vCPUs (AMD EPYC).", "Our DFT code, DD-RSH-CAM single point (18 atoms, 36 k-points): 2.0 min on 16 vCPUs (AMD EPYC).", "Our DFT code, DD-RSH-CAM's screened stand-in single point with band energies (18 atoms, 36 k-points, bands at 6 k-points): 4.3 min on 16 vCPUs (AMD EPYC).", "Our DFT code, r²SCAN single point (18 atoms, 36 k-points): 12 s on 4 vCPUs (AMD EPYC).", "Our DFT code, HSE06 single point with band energies (18 atoms, 36 k-points, bands at 6 k-points): 2.6 min on 16 vCPUs (AMD EPYC).", "Our DFT code, r²SCAN single point with band energies (18 atoms, 60 k-points, bands at 4 k-points): 21 s on 4 vCPUs (AMD EPYC).", "Our DFT code, r²SCAN DFPT Γ-point phonons, permittivity and Born charges with their ground state (18 atoms, 48 k-points, further k-points of its own for the field's response): 74 s on 16 vCPUs (AMD EPYC).", "Our DFT code, r²SCAN DFPT Γ-point phonons with their ground state (18 atoms, 160 k-points): 1.9 min on 16 vCPUs (AMD EPYC).", "pydefect, finite-size charge corrections, 37 runs: 2 to 8 s each on 4 vCPUs (AMD EPYC), summing to 2.2 min.", "Its runs, timed or not, include those on the perfect crystal, and the semilocal search for the defect's structures."]}}